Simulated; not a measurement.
{"formula": "NpSb2", "space_group": "Cmce", "property": "relaxed structure and formation energy", "method": {"name": "r²SCAN+rVV10", "program": "dft", "known_error": "On compounds of Pa to Cm in our tests, with or without rVV10, it missed over 50 measured formation enthalpies by 0.07 to 0.08 eV per atom and 147 volumes by 2.2% on average."}, "notes": ["A learned potential took the relaxation's first steps, and DFT finished it. No distortion of lower symmetry was looked for, except any that an order of spins or orbitals brings, so the crystal may be unstable against one.", "The values with spin–orbit coupling rest on a further run, with no atom moved and the spins started along c. All the others leave it out. With Pa to Cm we haven't tested the coupling's effect on the formation energy against measurement, and it can differ much between functionals and between programs.", "The hull is built from a list of measured and predicted phases of these elements, in the same method. Most of those were relaxed by a learned potential and then loosely by DFT, which in a few left the potential's cell as it was.", "In our tests the cohesive energies of Th to Cm missed by up to 1 eV per atom.", "The states at the Fermi level are averaged over about 0.1 eV.", "A label such as Sb1 counts that element's sites, in the structure's order.", "The formation energy is relative to α-Np and rhombohedral Sb.", "A partly filled 5f shell has several states in r²SCAN, and a calculation can end in one that is up to 0.1 eV per atom above the lowest, with another gap and another ranking of the magnetic orders. In our tests, r²SCAN's volumes for metals with moments on uranium, plutonium or americium ran from 6% too small to 15% too large.", "The moments on neptunium are the spins alone, without the orbital moment, which opposes the spin and is usually as large or larger. The real moments on neptunium, and their order, may be quite different, and in many such metals they vanish.", "Neptunium has no stable isotope, so this crystal is radioactive.", "r²SCAN+rVV10 can give a metal moments that are too large, or that the real one lacks, and can choose the wrong order."], "caution": "Some of these results are doubtful; see the notes after them.", "values": {"formation_energy_eV_per_atom": -0.695, "energy_above_hull_meV_per_atom": 0, "cohesive_energy_eV_per_atom": 4.2, "band_gap_eV": 0.0, "states_at_fermi_level_per_eV_per_atom": 0.28, "unenhanced_sommerfeld_coefficient_mJ_per_K2_per_mol_of_atoms": 0.66, "density_g_per_cm3": 9.42, "volume_Å3_per_atom": 28.23, "magnetic_order": "antiferromagnetic", "kind_of_order_is_decided_in_this_method": true, "net_moment_μB_per_formula_unit": 0.0, "formation_energy_with_spin_orbit_eV_per_atom": -0.651, "band_gap_with_spin_orbit_eV": 0.0, "states_at_fermi_level_with_spin_orbit_per_eV_per_atom": 0.32, "dimensions_of_bonding": 3, "is_polar": false, "nearest_neighbours_Å": {"Sb–Sb": 2.86, "Np–Sb": 3.14}, "neighbours": {"Np": "9 Sb at 3.14 to 3.40 Å", "Sb1": "4 Sb (2 at 3.05 and 2 at 3.11 Å) and 4 Np (2 at 3.28 and 2 at 3.35 Å)", "Sb2": "1 Sb at 2.86 Å and 5 Np at 3.14 to 3.40 Å"}, "lowest_mixture_of_other_formulas": [{"formula": "Np3Sb5", "space_group": "I-4m2", "share_of_atoms": 0.889, "formation_energy_eV_per_atom": -0.68, "structure_is_from": "Alexandria"}, {"formula": "Sb", "share_of_atoms": 0.111}], "energy_above_that_mixture_meV_per_atom": -91}, "structure": {"cell": {"a": 6.221, "b": 6.096, "c": 17.869}, "sites": [["Np", "8f", 0, 0.1406, 0.1101], ["Sb", "8e", 0.25, 0.3778, 0.25], ["Sb", "8f", 0, 0.139, 0.4354]], "relaxed_in": "r²SCAN+rVV10", "before_relaxation": {"source": "a calculated one from the Materials Project", "left_out_as_compressed": true, "compared_with": "the relaxed cell, which is over 3% larger"}}, "notes_on_the_results": {"notes": ["Another structure of this formula, one built by analogy with a form of SrSb₂, in space group Cmcm, lies 21 meV per atom above the crystal.", "The relaxed crystal is itself among the listed phases, one from the Materials Project, and the Materials Project or the COD lists a sample in its space group.", "A distortion to a lower symmetry shifts atoms by up to 0.03 Å, which is averaged out in the structure that is given.", "It has no gap, as the valence and conduction bands overlap, by at least 0.31 eV. DFT can miss strong correlation in the 5f bands of neptunium, so the real states at the Fermi level may be quite different.", "With spin–orbit coupling it has no gap, as the valence and conduction bands overlap by at least 0.37 eV. Without it there is none, as they overlap by at least 0.31 eV. The two overlaps come from different k-points, so a change in them needn't all be the coupling's."]}, "run_times": {"relaxation_and_ground_state": ["r²SCAN+rVV10 single point (12 atoms, 32 k-points, spin-polarised): 8.9 min on 4 vCPUs (AMD EPYC).", "r²SCAN+rVV10 single point, 15 runs (spin-polarised): from 78 s (24 atoms, 100 k-points, light settings) to 34 min (24 atoms, 96 k-points, light settings) on 16 vCPUs (AMD EPYC), summing to 2.1 h.", "r²SCAN+rVV10 single point, 7 runs (spin-polarised): from 18 min (12 atoms, 256 k-points) to 2.0 h (24 atoms, 128 k-points) on 32 vCPUs, summing to 4.3 h.", "r²SCAN+rVV10 relaxation, 2 runs (12 atoms, spin-polarised): 5.1 min (256 k-points, 4 steps) and 5.8 min (144 k-points, 6 steps) on 16 vCPUs (AMD EPYC).", "r²SCAN+rVV10 relaxation, 7 runs (24 atoms, spin-polarised): from 36 min (72 k-points, 5 steps) to 3.9 h (72 k-points, 9 steps) on 32 vCPUs (AMD EPYC), summing to 12 h.", "r²SCAN+rVV10 single point, with its SCF unconverged, 5 runs (spin-polarised): from 7.2 min (12 atoms, 196 k-points, light settings) to 61 min (24 atoms, 128 k-points) on 16 vCPUs (AMD EPYC), summing to 2.3 h.", "r²SCAN+rVV10 relaxation, with its SCF unconverged, 9 runs (24 atoms, spin-polarised): from 10 min (72 k-points) to 78 min (128 k-points) on 16 vCPUs (AMD EPYC), summing to 4.8 h.", "r²SCAN+rVV10 single point, stopped by an error (24 atoms, 128 k-points, spin-polarised): 18 min on 16 vCPUs (AMD EPYC).", "r²SCAN+rVV10 relaxation, out of memory (24 atoms, 128 k-points, spin-polarised): 9 s on 32 vCPUs (AMD EPYC).", "r²SCAN+rVV10 single point with band energies, with its SCF unconverged, 6 runs (12 atoms, 256 k-points, spin-polarised): from 14 min to 29 min (both of those: bands at 30 k-points) on 16 vCPUs (AMD EPYC), summing to 2.1 h.", "r²SCAN+rVV10 single point with band energies, 3 runs (12 atoms, 256 k-points, spin-polarised): from 17 min (bands at 30 k-points) to 27 min (bands at 90 k-points) on 32 vCPUs (AMD EPYC), summing to 63 min.", "r²SCAN+rVV10 single point with density of states (12 atoms, 50 k-points, 400-point k-mesh for the density of states, spin-polarised): 6.1 min on 16 vCPUs (AMD EPYC).", "r²SCAN+rVV10+SOC single point with density of states, with its SCF unconverged (12 atoms, 50 k-points, 400-point k-mesh for the density of states): 29 min on 16 vCPUs (AMD EPYC).", "r²SCAN+rVV10+SOC single point with density of states (12 atoms, 50 k-points, 400-point k-mesh for the density of states): 40 min on 32 vCPUs (AMD EPYC).", "r²SCAN+rVV10+SOC single point with band energies, with its SCF unconverged, 2 runs (12 atoms, 50 k-points, bands at 18 k-points): 35 to 57 min each on 16 vCPUs (AMD EPYC).", "r²SCAN+rVV10+SOC single point with band energies (12 atoms, 50 k-points, bands at 18 k-points): 68 min on 32 vCPUs (AMD EPYC).", "Together these used 840 vCPU-hours."]}}